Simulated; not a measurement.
{"formula": "Pt5Ge", "space_group": "C2/m", "property": "electric field gradients and quadrupole couplings", "method": {"name": "r²SCAN", "program": "dft", "known_error": "These runs use's own PAW data, which differ from the ground state's."}, "notes": ["The gradients are for atoms at rest. Vzz is the tensor's principal value of largest size. A coupling is the size of eQVzz/h, for the isotope's tabulated quadrupole moment Q (Stone, IAEA, INDC(NDS)-0833, 2021). A site's number counts its element's sites in the structure's order.", "Spin–orbit coupling is left out, which can move the gradients at and beside Pt. In our tests it moved some heavy elements' by next to nothing, and Bi's in Bi₂Se₃ by over half."], "caution": "Some of these results are doubtful; see the notes after them.", "structure": {"cell": {"a": 4.386, "b": 9.755, "c": 4.431, "beta": 103.19}, "sites": [["Pt", "2a", 0, 0, 0], ["Pt", "4g", 0, 0.3352, 0], ["Pt", "4h", 0, 0.1563, 0.5], ["Ge", "2d", 0, 0.5, 0.5]], "relaxed_in": "r²SCAN", "starting_structure": "a calculated one from the Alexandria database"}, "values": {"sites": {"Pt1": {"Vzz_1e21_V_per_m2": 13.5, "asymmetry": 0.37, "Vzz_axis": "towards a neighbouring Ge"}, "Pt2": {"Vzz_1e21_V_per_m2": -11.6, "asymmetry": 0.53, "Vzz_axis": "at 43° to its shortest bond (to Pt)"}, "Pt3": {"Vzz_1e21_V_per_m2": -10.7, "asymmetry": 0.32, "Vzz_axis": "at 81° to its shortest bond (to Ge)"}, "Ge": {"Vzz_1e21_V_per_m2": -3.13, "asymmetry": 0.45, "isotope": "73Ge", "quadrupole_coupling_size_MHz": 14.8, "highest_NQR_line_MHz": 2.43}}}, "ground_state": {"method": "r²SCAN", "program": "dft", "energy_above_hull_meV_per_atom": 81, "magnetic_order": "none"}, "notes_on_the_results": {"notes": ["By Löwdin's projections in the DFT code, Pt1's d orbitals hold 8.96 electrons, and dxy + dx²−y² − (dxz + dyz)/2 − dz² is +0.08, with z along the axis of Vzz; Pt2's d orbitals hold 8.99 electrons, and dxy + dx²−y² − (dxz + dyz)/2 − dz² is +0.07, with z along the axis of Vzz; Pt3's d orbitals hold 8.99 electrons, and dxy + dx²−y² − (dxz + dyz)/2 − dz² is +0.07, with z along the axis of Vzz. These counts move charge from anions to cations, so they compare only between sites with like neighbours, and to about 0.03 electron. A positive imbalance makes Vzz more positive, but uneven p orbitals, which aren't counted, often outweigh it.", "The gradient at Pt1, Pt2 and Pt3 is what is left of large parts that cancel.", "At Ge, a coarser mesh of k-points may change the gradient by up to a quarter, or by 0.04 × 10²¹ V/m² where it is small.", "We haven't compared a gradient at Pt1, Pt2 and Pt3 with measurement, so the known error doesn't cover it.", "The remaining notes are on the crystal's structure and ground state.", "Another structure of this formula, one built by analogy with a form of Pd₅Ge, in space group C2/m too but with its atoms arranged differently, lies 64 meV per atom below the crystal."]}, "run_times": {"this_property": ["r²SCAN single point with electric field gradients (6 atoms, 4,500 k-points): 55 s on 16 vCPUs (Intel Xeon).", "r²SCAN single point with electric field gradients on a coarser k-mesh as a check (6 atoms, 2,100 k-points): 68 s on 4 vCPUs (Intel Xeon).", "r²SCAN single point (6 atoms, 972 k-points): 37 s on 4 vCPUs (AMD EPYC).", "Together these used 22 vCPU-minutes."]}}